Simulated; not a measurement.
{"formula": "Pb2ZrTiO6", "space_group": "Cm", "property": "Seebeck coefficient against doping and temperature", "of": {"carriers": "holes"}, "method": {"name": "Boltzmann equation at a constant relaxation time, on r²SCAN's bands with spin–orbit coupling", "program": "The DFT code and BoltzTraP2 26.3.1"}, "notes": ["BoltzTraP2 interpolated the bands from 489 k-points that symmetry leaves distinct, and misses further points near the edges by about 1 meV.", "Each mass is that of one parabolic band with as many holes and the same conductivity or Seebeck coefficient.", "The values without an axis are for grains of all orientations side by side. In so low a symmetry the axes are the conductivity's principal ones, which are found anew at each doping and temperature.", "While one sign of carrier conducts, the coefficient depends on how the relaxation time changes with energy, and not on its length. The second set of values has scattering in proportion to the density of states, which in doped crystals missed measurements by more, nearly always falling short, and sometimes had the wrong sign.", "Doping only moves the Fermi level in the static crystal's bands, which is crude at 10²¹ per cm³. Phonon drag and polarons are left out, and whether the crystal can be so doped or so heated isn't calculated.", "The remaining notes are on the crystal's structure and ground state.", "In a wide-gap oxide of Ti, V, Nb, Ta, Mo or W, the gap in r²SCAN is typically 0 to 15% below the measured edge of absorption, by our tests.", "With spin–orbit coupling a gap in r²SCAN is usually too narrow, so it needn't be nearer the real one than the gap without."], "caution": "Some of these results are doubtful; see the notes after them.", "values": {"net_doping_per_cm3": [1e+18, 1e+19, 1e+20, 1e+21], "seebeck_coefficient_microvolt_per_K": {"300 K": [451, 256, 97, 61], "600 K": [568, 372, 201, 109], "900 K": [664, 467, 283, 146]}, "seebeck_coefficient_with_scattering_by_density_of_states_microvolt_per_K": {"300 K": [404, 210, 53, 15], "600 K": [485, 288, 105, 9], "900 K": [547, 350, 160, 25]}, "seebeck_coefficient_by_axis_microvolt_per_K": {"best conducting": {"300 K": [452, 256, 91, 50], "600 K": [550, 354, 177, 91], "900 K": [635, 438, 253, 127]}, "second": {"300 K": [448, 255, 101, 76], "600 K": [574, 379, 209, 130], "900 K": [708, 511, 324, 165]}, "third": {"300 K": [455, 261, 108, 58], "600 K": [601, 406, 241, 108], "900 K": [672, 475, 290, 146]}}, "conductivity_over_relaxation_time_1e18_per_ohm_m_s": {"300 K": [0.041, 0.41, 4.0, 31], "600 K": [0.038, 0.38, 3.6, 29], "900 K": [0.033, 0.33, 3.1, 25]}, "conductivity_over_relaxation_time_by_axis_1e18_per_ohm_m_s": {"best conducting": {"300 K": [0.069, 0.69, 6.5, 35], "600 K": [0.06, 0.6, 5.5, 32], "900 K": [0.046, 0.46, 4.2, 28]}, "second": {"300 K": [0.031, 0.31, 3.0, 32], "600 K": [0.029, 0.29, 2.8, 30], "900 K": [0.026, 0.26, 2.7, 27]}, "third": {"300 K": [0.024, 0.24, 2.4, 26], "600 K": [0.025, 0.26, 2.6, 24], "900 K": [0.026, 0.26, 2.5, 21]}}, "fermi_level_below_the_valence_band_top_eV": {"300 K": [-0.07, -0.01, 0.1, 0.3], "600 K": [-0.2, -0.08, 0.06, 0.28], "900 K": [-0.37, -0.19, 0.0, 0.24]}, "conductivity_mass_in_electron_masses": {"300 K": [0.68, 0.68, 0.71, 0.91], "600 K": [0.73, 0.74, 0.77, 0.98], "900 K": [0.86, 0.86, 0.9, 1.1]}, "seebeck_mass_in_electron_masses": {"300 K": [0.72, 0.72, 0.74, 2.1], "600 K": [0.89, 0.9, 1.0, 2.0], "900 K": [1.3, 1.3, 1.4, 2.0]}, "highest_power_factor_over_relaxation_time_1e10_W_per_m_K2_s": {"300 K": 12, "600 K": 34, "900 K": 54}, "doping_at_that_power_factor_per_cm3": {"300 K": 1e+21, "600 K": 1e+21, "900 K": 1e+21}, "seebeck_coefficient_at_that_power_factor_microvolt_per_K": {"300 K": 61, "600 K": 109, "900 K": 146}, "with_a_coefficient_of_at_least_100_microvolt_per_K": {"highest_power_factor_over_relaxation_time_1e10_W_per_m_K2_s": {"300 K": 3.8}, "doping_at_that_power_factor_per_cm3": {"300 K": 6e+19}, "seebeck_coefficient_at_that_power_factor_microvolt_per_K": {"300 K": 126}}, "gap_of_these_bands_eV": 3.0}, "structure": {"cell": {"a": 5.962, "b": 5.804, "c": 7.983, "beta": 90.44}, "sites": [["Pb", "2a", 0, 0, 0], ["Pb", "2a", 0.001, 0, 0.5207], ["Zr", "2a", 0.4454, 0, 0.2727], ["Ti", "2a", 0.4693, 0, 0.7731], ["O", "2a", 0.3984, 0, 0.0136], ["O", "2a", 0.4001, 0, 0.5399], ["O", "4b", 0.1559, 0.2506, 0.7797], ["O", "4b", 0.1641, 0.2363, 0.2844]], "relaxed_in": "r²SCAN", "starting_structure": "a calculated one from the Materials Project"}, "ground_state": {"method": "r²SCAN", "program": "dft", "energy_above_hull_meV_per_atom": 29, "magnetic_order": "none"}, "notes_on_the_results": {"notes": ["The bands have a gap of 3.00 eV, against a gap of 3.21 eV without spin–orbit coupling.", "Within 0.3 eV of their top, the valence bands have maxima at Γ (one valley), at the zone-boundary point k = (0.5, 0.5, 0) (one valley, 0.21 eV lower) and at the zone-boundary point k = (0.5, 0.5, 0) (one valley, 0.21 eV lower). Here k is in the reciprocal axes of the conventional cell. Valleys with a barrier of under 15 meV between them count as one.", "The highest power factor is sought among the dopings of 10¹⁷ to 10²¹ per cm³ that give the coefficient the carriers' own sign, and leave the Fermi level within 0.5 eV of the gap. At 300, 600 and 900 K it is still rising at one of those limits. At 300 K its coefficient is under 100 μV/K in size, so the carriers' own conduction of heat would leave a poor thermoelectric.", "The remaining notes are on the crystal's structure and ground state.", "The crystal's relaxation began in space group P1 with 10 atoms in the primitive cell, and ended within 0.03 Å of the higher symmetry of space group Cm.", "Another structure of this formula, one from the Materials Project in space group P4mm, lies 8 meV per atom below the crystal."], "on_the_method": {"known_error": "In our only tests with gaps over 1 eV in r²SCAN, on three oxides and TiCoSb, whose gaps reach 2.2 eV, it fell short of all 14 measured coefficients, typically by a third."}}, "run_times": {"this_property": ["r²SCAN+SOC single point with band energies, 3 runs (10 atoms, 64 k-points): from 43 s (bands at 179 k-points) to 45 s (bands at 192 k-points) on 16 vCPUs (AMD EPYC), summing to 2.2 min.", "BoltzTraP2, band interpolation and Boltzmann transport (10 atoms, 18 bands, 489 irreducible k-points): 17 s on 4 vCPUs (Intel Xeon).", "BoltzTraP2, band interpolation and search for valleys (10 atoms, 18 bands, 489 irreducible k-points): 9 s on 4 vCPUs (Intel Xeon).", "Together these used 37 vCPU-minutes."]}}